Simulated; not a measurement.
{"material": "LaH₂ on c-BN(001)", "family": "contacts to nitride semiconductors", "design": {"semiconductor": "c-BN", "face": "(001)", "contact": "LaH2"}, "name": "LaH₂ on c-BN(001)", "semiconductor": "c-BN", "semiconductor_face": "(001)", "contact": "LaH2", "contact_structure": "relaxed from COD 1538926", "contact_space_group": "Fm-3m", "spin": "none, so any magnetic order is left out", "terminating_element": null, "segregated_element": null, "method": "Periodic cells of alternating semiconductor and contact, each with two interfaces and its own orientation of the contact, which takes the strain. The learned potential PET-MAD chose each cell's endings and arrangement. Our DFT code then relaxed all but the semiconductor's middle in r²SCAN (PAW, 480 eV). A barrier joins r²SCAN's Fermi level to the bulk's HSE06 band edges through the electrostatic potential in that middle, with spin–orbit coupling in the valence edge. It and the interface energy are means of the cell's two interfaces. The interface energy is against the bulk semiconductor and the strained contact, whose strain energy is the learned potential's, at the chemical potentials given, which are in the middle of any range that is left free, and against the pure element for any added atoms. That with no reservoir has each cell at the potentials that favour it least, of those that the two crystals allow. A relaxation has settled once its forces are under 0.12 eV/Å and the next step promises under 0.03 eV, or once they are under 0.35 eV/Å and two steps have gained under 0.03 eV.", "check_against_measurements": {"summary": "This method failed its comparison with measurements on such contacts. Against published electron barriers of 13 contacts on GaN and AlN, it was 1.16 eV off (root mean square), though studies of n-type and p-type layers differ by more than that among themselves. Within one study, the difference between two contacts was 1.00 eV off, which is worse than the 0.42 eV of predicting none. AlGaN₂, BN, most compounds and interface energies are unchecked. That comparison came before the search was made to favour stoichiometric faces, and a rerun of most of its cases was still worse than predicting none. The calculated gaps of GaN and AlN are 3.15 and 5.61 eV, against a measured 3.43 (Liu et al., MRS Proceedings) and 6.02 (Physical Review B 82, 075208, 2010). So these values are this method's, and aren't known to be a real contact's.", "properties": {}}, "notes": ["with one cell, the barrier is that of the arrangement found, and another search could give a different one", "every interface is clean and at 0 K; the search lets the outer 3 to 4 Å of each crystal mix, which for a reactive metal can take up most or all of the contact, as that may be only 11 Å thick", "the search is short and can miss the lowest arrangement, and the barriers have no image lowering or band bending", "the k-mesh is shifted to leave out the zone's centre, so states at a band's very edge aren't sampled; a negative barrier means that the Fermi level lies in the band, and its size is rough", "VASP supplied the band edges' small steps from the k-mesh to the true extrema, and the spin–orbit shift", "in choosing the cells, any more or less N than a stoichiometric face has was priced at whichever end of the semiconductor's range of chemical potentials favours it least"], "electron_barrier_eV": 3.87, "hole_barrier_eV": 1.91, "hse06_band_gap_eV": 5.78, "interface_energy_J_per_m2": 2.75, "interface_energy_with_no_reservoir_J_per_m2": 3.34, "values_are": "means over the cells", "cells_without_a_result": 0, "barrier_standard_error_eV": 0.27, "barrier_standard_error_is": "from the 0.27 eV by which such a contact's cells usually scatter", "chemical_potentials_against_the_elements_eV": {"B": -1.32, "N": -1.32, "La": -1.11, "H": -0.56}, "cells": [{"contact_face": "(100)", "contact_strains_percent": [0.8, 0.8], "area_angstrom2": 32.6, "formula": "H18B45La10N46", "electron_barrier_eV": 3.87, "hole_barrier_eV": 1.91, "interface_energy_J_per_m2": 2.75, "k_mesh": [6, 6, 1], "largest_force_eV_per_angstrom": 0.209, "relaxation_settled": true, "thickest_mixed_layer_angstrom": 0.0, "contact_atoms": 28, "contact_atoms_over_3.6_angstrom_from_the_semiconductors": 16, "structure_from_the_learned_potential": {"lattice_angstrom": [[2.555, 5.11, 0.0], [-5.11, 2.555, 0.0], [-1.193, 0.985, 30.897]], "species": ["H", "H", "H", "H", "La", "La", "H", "N", "N", "N", "B", "B", "B", "B", "B", "N", "N", "N", "N", "N", "B", "B", "B", "B", "B", "N", "N", "N", "N", "N", "B", "B", "B", "B", "B", "N", "N", "N", "N", "N", "B", "B", "B", "B", "B", "N", "N", "N", "N", "N", "B", "B", "B", "B", "B", "N", "N", "N", "N", "N", "B", "B", "B", "B", "B", "N", "N", "N", "N", "N", "B", "B", "B", "B", "B", "N", "N", "N", "N", "N", "B", "B", "B", "B", "B", "N", "N", "N", "N", "N", "B", "B", "B", "B", "B", "N", "N", "N", "H", "La", "La", "H", "H", "H", "H", "La", "La", "H", "H", "H", "H", "La", "La", "H", "H", "H", "H", "La", "La"], "cartesian_positions_angstrom": [[-3.37, 2.016, -11.264], [-0.805, 0.771, -11.241], [-2.12, 4.521, -11.243], [0.456, 3.311, -11.188], [-2.582, 6.495, -9.672], [-1.62, 2.668, -9.496], [0.333, 2.579, -8.237], [1.311, 5.2, -8.197], [-1.357, 4.942, -8.191], [-3.661, 2.64, -8.168], [0.026, 5.114, -7.378], [0.057, 0.09, -7.332], [-0.294, 2.571, -7.144], [-2.536, 2.565, -7.117], [-2.244, 5.067, -7.081], [-2.546, 6.37, -6.37], [-0.009, 3.84, -6.339], [-0.009, 1.296, -6.328], [-0.013, 6.372, -6.299], [-2.56, 3.858, -6.262], [1.28, 3.822, -5.451], [-1.288, 1.249, -5.414], [-1.266, 6.388, -5.405], [-3.848, 3.857, -5.404], [-1.256, 3.841, -5.373], [-3.845, 2.559, -4.517], [-1.279, 2.547, -4.511], [1.28, 5.093, -4.522], [-3.836, 5.121, -4.515], [-1.277, 5.113, -4.493], [0.005, 5.111, -3.608], [-2.558, 2.554, -3.611], [-2.56, 5.115, -3.602], [-0.004, -0.004, -3.613], [-0.001, 2.554, -3.608], [0.0, 6.387, -2.71], [-2.555, 3.832, -2.71], [-2.555, 6.387, -2.71], [0.0, 1.278, -2.71], [0.0, 3.832, -2.71], [1.278, 3.832, -1.807], [-1.278, 1.278, -1.807], [-1.278, 3.832, -1.807], [-1.278, 6.387, -1.807], [-3.832, 3.832, -1.807], [1.278, 5.11, -0.903], [-1.278, 2.555, -0.903], [-1.278, 5.11, -0.903], [-3.832, 2.555, -0.903], [-3.832, 5.11, -0.903], [-2.555, 5.11, 0.0], [0.0, 0.0, 0.0], [0.0, 2.555, 0.0], [0.0, 5.11, 0.0], [-2.555, 2.555, 0.0], [-2.555, 6.387, 0.903], [0.0, 1.278, 0.903], [0.0, 3.832, 0.903], [0.0, 6.387, 0.903], [-2.555, 3.832, 0.903], [-1.278, 3.832, 1.807], [-1.278, 6.387, 1.807], [-3.832, 3.832, 1.807], [1.278, 3.832, 1.807], [-1.278, 1.278, 1.807], [-1.278, 5.11, 2.71], [-3.832, 2.555, 2.71], [-3.832, 5.11, 2.71], [1.278, 5.11, 2.71], [-1.278, 2.555, 2.71], [0.002, 2.563, 3.604], [0.005, 5.108, 3.613], [-2.556, 2.558, 3.607], [-2.555, 5.11, 3.608], [-0.004, 0.002, 3.603], [-0.006, 1.286, 4.493], [-2.55, 3.833, 4.511], [-2.565, 6.388, 4.509], [0.012, 3.836, 4.519], [-0.009, 6.383, 4.516], [-3.842, 3.85, 5.369], [-1.307, 6.37, 5.406], [-1.28, 1.289, 5.406], [-1.25, 3.823, 5.414], [1.287, 3.834, 5.446], [-3.856, 2.553, 6.258], [-1.266, 2.545, 6.298], [-1.304, 5.101, 6.33], [-3.84, 5.094, 6.336], [1.292, 5.119, 6.364], [0.041, 0.309, 7.077], [-2.568, 2.576, 7.118], [-2.573, 4.791, 7.146], [-0.09, 5.159, 7.332], [-0.004, 2.571, 7.378], [-2.634, 1.445, 8.168], [0.171, 1.189, 8.192], [-0.088, 3.857, 8.195], [-2.574, 5.431, 8.234], [-2.664, 3.479, 9.5], [1.176, 5.074, 9.671], [-3.305, 5.56, 11.177], [-4.515, 2.981, 11.231], [-0.771, 4.303, 11.235], [-2.015, 1.733, 11.255], [-0.082, 2.377, 12.637], [-1.388, 6.187, 12.643], [-0.737, 4.275, 14.022], [-4.571, 3.01, 14.021], [-3.296, 5.561, 14.023], [-2.017, 1.733, 14.017], [1.183, 4.922, 15.443], [-2.653, 3.643, 15.444], [-2.019, 1.728, 16.867], [-3.29, 5.562, 16.871], [-4.57, 3.009, 16.875], [-0.739, 4.283, 16.869], [-0.107, 2.379, 18.25], [-1.362, 6.185, 18.247]]}, "structure_relaxed_in_r2scan": {"lattice_angstrom": [[2.555, 5.11, 0.0], [-5.11, 2.555, 0.0], [-1.148, 1.058, 30.735]], "species": ["H", "H", "H", "H", "La", "La", "H", "N", "N", "N", "B", "B", "B", "B", "B", "N", "N", "N", "N", "N", "B", "B", "B", "B", "B", "N", "N", "N", "N", "N", "B", "B", "B", "B", "B", "N", "N", "N", "N", "N", "B", "B", "B", "B", "B", "N", "N", "N", "N", "N", "B", "B", "B", "B", "B", "N", "N", "N", "N", "N", "B", "B", "B", "B", "B", "N", "N", "N", "N", "N", "B", "B", "B", "B", "B", "N", "N", "N", "N", "N", "B", "B", "B", "B", "B", "N", "N", "N", "N", "N", "B", "B", "B", "B", "B", "N", "N", "N", "H", "La", "La", "H", "H", "H", "H", "La", "La", "H", "H", "H", "H", "La", "La", "H", "H", "H", "H", "La", "La"], "cartesian_positions_angstrom": [[-3.348, 1.971, -11.25], [-0.812, 0.713, -11.248], [-2.113, 4.45, -11.231], [0.423, 3.214, -11.153], [-2.574, 6.452, -9.657], [-1.57, 2.57, -9.547], [0.341, 2.572, -8.243], [1.3, 5.204, -8.207], [-1.342, 4.928, -8.182], [-3.686, 2.63, -8.177], [0.029, 5.101, -7.373], [0.03, 0.09, -7.339], [-0.225, 2.57, -7.131], [-2.602, 2.569, -7.134], [-2.239, 5.057, -7.08], [-2.551, 6.369, -6.372], [-0.003, 3.832, -6.332], [-0.001, 1.293, -6.329], [-0.005, 6.377, -6.322], [-2.56, 3.849, -6.271], [1.279, 3.819, -5.448], [-1.289, 1.258, -5.426], [-1.264, 6.39, -5.427], [-3.843, 3.855, -5.402], [-1.255, 3.837, -5.378], [-3.844, 2.555, -4.518], [-1.276, 2.55, -4.508], [1.282, 5.1, -4.527], [-3.832, 5.117, -4.509], [-1.271, 5.116, -4.506], [0.006, 5.109, -3.611], [-2.557, 2.555, -3.613], [-2.552, 5.113, -3.608], [-0.005, -0.003, -3.615], [0.002, 2.555, -3.608], [0.0, 6.387, -2.71], [-2.555, 3.832, -2.71], [-2.555, 6.387, -2.71], [0.0, 1.278, -2.71], [0.0, 3.832, -2.71], [1.278, 3.832, -1.807], [-1.278, 1.278, -1.807], [-1.278, 3.832, -1.807], [-1.278, 6.387, -1.807], [-3.832, 3.832, -1.807], [1.278, 5.11, -0.903], [-1.278, 2.555, -0.903], [-1.278, 5.11, -0.903], [-3.832, 2.555, -0.903], [-3.832, 5.11, -0.903], [-2.555, 5.11, 0.0], [0.0, 0.0, 0.0], [0.0, 2.555, 0.0], [0.0, 5.11, 0.0], [-2.555, 2.555, 0.0], [-2.555, 6.387, 0.903], [0.0, 1.278, 0.903], [0.0, 3.832, 0.903], [0.0, 6.387, 0.903], [-2.555, 3.832, 0.903], [-1.278, 3.832, 1.807], [-1.278, 6.387, 1.807], [-3.832, 3.832, 1.807], [1.278, 3.832, 1.807], [-1.278, 1.278, 1.807], [-1.278, 5.11, 2.71], [-3.832, 2.555, 2.71], [-3.832, 5.11, 2.71], [1.278, 5.11, 2.71], [-1.278, 2.555, 2.71], [0.001, 2.564, 3.61], [0.003, 5.11, 3.617], [-2.555, 2.556, 3.613], [-2.556, 5.11, 3.608], [-0.004, -0.001, 3.608], [-0.002, 1.284, 4.5], [-2.551, 3.835, 4.512], [-2.566, 6.385, 4.512], [0.009, 3.838, 4.526], [-0.002, 6.381, 4.522], [-3.839, 3.856, 5.382], [-1.304, 6.376, 5.404], [-1.276, 1.29, 5.422], [-1.257, 3.821, 5.427], [1.287, 3.841, 5.45], [-3.846, 2.549, 6.272], [-1.269, 2.548, 6.32], [-1.298, 5.108, 6.332], [-3.832, 5.112, 6.331], [1.294, 5.12, 6.376], [0.054, 0.316, 7.08], [-2.568, 2.511, 7.135], [-2.574, 4.882, 7.131], [-0.094, 5.142, 7.338], [0.008, 2.585, 7.371], [-2.632, 1.426, 8.176], [0.18, 1.214, 8.182], [-0.096, 3.856, 8.205], [-2.575, 5.45, 8.241], [-2.581, 3.54, 9.548], [1.203, 5.094, 9.659], [-3.227, 5.533, 11.156], [-4.463, 2.996, 11.233], [-0.726, 4.297, 11.249], [-1.985, 1.762, 11.253], [-0.035, 2.382, 12.631], [-1.341, 6.199, 12.642], [-0.69, 4.28, 13.968], [-4.524, 3.017, 13.967], [-3.249, 5.565, 13.965], [-1.963, 1.736, 13.953], [1.227, 4.929, 15.369], [-2.609, 3.647, 15.369], [-1.976, 1.732, 16.772], [-3.24, 5.567, 16.77], [-4.522, 3.005, 16.785], [-0.692, 4.291, 16.774], [-0.057, 2.384, 18.096], [-1.321, 6.188, 18.107]]}}], "notes_on_the_results": {"notes": ["the search could add or remove atoms at the chemical potentials given, as if from a reservoir, and the interface energy includes what that gained; had the two crystals been their only source, with pure elements left over, the same cells would give 3.34 J/m², or less if those elements reacted in turn"]}, "run_times": ["structure search with the learned potential PET-MAD (119 atoms): 965 s on 16 vCPUs (AMD EPYC).", "r²SCAN relaxation in our DFT code (119 atoms): 169 s on 16 vCPUs (Intel Xeon).", "r²SCAN single point in our DFT code (119 atoms): 301 s on 16 vCPUs (Intel Xeon)."]}